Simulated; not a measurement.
{"formula": "Al2GeO4F2", "space_group": "Pnma", "property": "point defect", "of": {"defect": "Al on Ge's site"}, "method": {"name": "r²SCAN supercell at one k-point, searched from several starting structures in PBEsol, relaxed in VASP, given its energies by single points in our DFT code, corrected for its size, and set against HSE06's band edges", "program": "VASP 6.6.1 for the supercells' structures, with our DFT code for their energies, our DFT code for the band edges and the permittivity, and pydefect 0.10.1 for the correction", "known_error": "This sort of defect wasn't checked systematically, but donors' levels deeper than 0.1 eV were 0.4 eV from measured ones on average, and anion vacancies' 0.6 eV, and localised holes were up to 0.8 eV too deep; formation energies were 0.5 eV off for Schottky and Frenkel pairs, nearly all in halides, and a like calculation of neutral oxygen vacancies was 0.8 eV off. All those tests but the oxygen vacancies' had VASP's energies for the supercells, and not our DFT code's. The cells weren't relaxed again in our DFT code, which would usually change the energies only slightly. A capture's relaxation and emission peak are more sensitive to that."}, "notes": ["Charges from +1 to −1 were calculated, in a supercell of 72 atoms whose images lie 9.5 Å apart. There, at one mean-value k-point, away from Γ, VASP relaxed eight defect structures with PBEsol, and then, with r²SCAN, the best at each charge that the defect held. A relaxation stops, often at its first step in the second functional, once it is predicted to gain under 4 meV more in the first or 8 meV in the second, and that gain is counted. One that runs out of steps may have up to 50 meV left. The size correction (after Kumagai and Oba) uses a static permittivity of 6.6 to 7.0 by axis.", "The remaining notes are on the crystal's structure and ground state.", "The gap in r²SCAN is typically 20 to 30% too narrow, by our tests."], "caution": "Some of these results are doubtful; see the notes after them.", "structure": {"cell": {"a": 8.988, "b": 8.529, "c": 4.758}, "sites": [["Al", "8d", 0.131, 0.082, 0.093], ["Ge", "4c", 0.4399, 0.25, 0.9003], ["O", "4c", 0.0345, 0.25, 0.2786], ["O", "4c", 0.2462, 0.25, 0.9563], ["O", "8d", 0.0088, 0.5838, 0.2063], ["F", "8d", 0.249, 0.5534, 0.8959]], "relaxed_in": "r²SCAN", "starting_structure": "a measured one from the Crystallography Open Database"}, "values": {"host_band_gap_eV": 6.47, "stable_charges": [0, -1], "further_charges_may_be_stable": true, "transition_levels": [{"charges": "0/-1", "above_valence_band_eV": 2.29, "below_conduction_band_eV": 4.17, "kind": "hole localised at the defect"}], "formation_energy_with_fermi_level_at_valence_band_top_eV": {"0": 1.04, "-1": 3.33}, "formation_energy_with_fermi_level_in_mid_gap_eV": 0.1, "growth_for_these_energies": {"favours_the_defect": "most", "chemical_potentials_from_elements_at_0_K_eV": {"Al": -6.62, "Ge": -3.8}, "in_equilibrium_with": ["O₂ gas at 1000 K and 1 bar", "solid AlF₃ from the Materials Project", "solid Al₂O₃ from the Materials Project"]}, "opposite_growth": {"chemical_potentials_from_elements_at_0_K_eV": {"Al": -4.59, "Ge": 0.0}, "in_equilibrium_with": ["elemental Ge", "solid AlF₃ from the Materials Project", "solid GeO₂ from the Materials Project"], "adds_to_formation_energy_eV": 1.77}, "unpaired_electrons": {"0": 1, "-1": 0}, "capture_of_a_carrier": {"charge_before": 0, "captures": "electron", "zero_phonon_line_eV": 4.17, "relaxation_energy_eV": 1.59, "mean_phonon_energy_meV": 71, "huang_rhys_factor": 22.3, "classical_barrier_to_nonradiative_capture_eV": 1.06, "emission_peak_if_radiative_eV": 2.59, "emission_width_at_300_K_eV": 0.84}}, "ground_state": {"method": "r²SCAN", "program": "our DFT code", "energy_above_hull_meV_per_atom": 0, "magnetic_order": "none"}, "notes_on_the_results": {"notes": ["Aligned by the mean electrostatic potential, HSE06's valence-band top lies 0.92 eV below r²SCAN's, and its conduction-band bottom 0.30 eV above r²SCAN's, whose gap is 5.25 eV with the supercell's settings. Unless it is said below, a deep level stays put while those edges move, so its depth changes by that edge's shift.", "The formation energies and levels are from single points in our DFT code with r²SCAN, at the same k-point, on the structures that VASP relaxed: the perfect cell's and the defect's at charges of +1, 0 and −1, and also as the trapped hole distorts it. The elements' energies are our DFT code's too, as the chemical potentials are. The structures, the spins, the orbitals that decide which states count and the relaxation that follows a capture are VASP's. So are r²SCAN's own gap and band edges above, and the energy by which the perfect crystal traps a carrier, which therefore compares only roughly with the energies here.", "At the level (0/−1) the hole is localised on a single O (one with 3 Al neighbours). Its energy is taken from the orbital that it empties, in the distorted cell with that orbital filled, since r²SCAN would spread it out, and moves with the valence-band top from r²SCAN to HSE06. It isn't known whether the defect can turn positive, since no starting structure put a second hole into the first one's distortion.", "At a charge of −1, it has 4 O at 1.76 Å, where Ge had 4 O at 1.75 Å. At a charge of 0 the defect has the localised hole. 86% of its orbital is on one O. The O's 3 bonds to Al, of 1.75 to 1.84 Å, lengthen by 0.14 Å.", "At a charge of 0 the defect can capture an electron from the conduction-band bottom, which frees 4.17 eV. The atoms then move, by 1.6 amu^½ Å in mass-weighted distance, and give 1.59 eV to phonons, so the emission peaks at 2.59 eV. Of that relaxation, 0.52 eV is the correction for the cell's size, mostly for the ions' polarisation beyond it. The motion and its forces are only those within the cell. By the forces that set off that motion, the phonons' mean energy is 71 meV, and so the Huang–Rhys factor is 22. That makes the band 0.79 eV wide at half its height in the cold, and 0.84 eV at 300 K. The two states' parabolas cross 1.1 eV up, which is the classical barrier to capture without light. Any error in HSE06's gap passes into these energies. Stiff modes rule the phonons' mean energy, so the Huang–Rhys factor is a lower bound. The electron is taken from its band's edge, though by this method it first traps itself in this crystal, by 0.31 eV, which would lower the zero-phonon line by as much. In our tests in GaN, this method's emission peaks were 0.15 to 0.9 eV too low.", "By this method a hole also traps itself in the perfect crystal, by 0.92 eV, so no more than the rest of its depth binds it to the defect.", "F₂ and O₂ are taken as no richer than at 1000 K and 1 bar, and all else is at 0 K. With the Fermi level less than 3.13 eV below the conduction-band bottom its energy is below zero, so it would form until it had pushed the Fermi level back.", "Only the nearest neighbours are listed, so longer bonds may be left out. HSE06 often makes so wide a gap too narrow, by a few tenths of an eV or, in the widest, by over 2 eV, so levels may lie further from one edge or both than is given, and one just inside the true gap may be missed. The edges' error also passes into the formation energies of charged states, and of those with a shallow or localised carrier."]}, "run_times": {"this_property": ["Our DFT code, r²SCAN single point (36 atoms, 24 k-points): 13 s on 4 vCPUs (AMD EPYC).", "Our DFT code, HSE06 single point (36 atoms, 16 k-points): 64 s on 16 vCPUs (AMD EPYC).", "Our DFT code, r²SCAN single point with band energies (36 atoms, 54 k-points, bands at 4 k-points): 11 s on 16 vCPUs (AMD EPYC).", "Our DFT code, r²SCAN DFPT Γ-point phonons, permittivity and Born charges with their ground state (36 atoms, 24 k-points, further k-points of its own for the field's response): 81 s on 16 vCPUs (AMD EPYC).", "pydefect, finite-size charge corrections, 14 runs: 2 to 3 s each on 4 vCPUs (AMD EPYC), summing to 29 s.", "Our DFT code, r²SCAN single point, 5 runs (72 atoms, 1 k-point): from 33 s (charged cell) to 79 s (spin-polarised) on 4 vCPUs (Intel Xeon), summing to 4.0 min.", "Our DFT code, r²SCAN single point with band energies (36 atoms, 54 k-points, bands at 12 k-points): 30 s on 4 vCPUs (Intel Xeon).", "Its runs, timed or not, include those on the perfect crystal, and any on an element, but not those behind its hull of competing phases."]}}